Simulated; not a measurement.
{"formula": "Ti2Ni2InBi", "space_group": "I-42d", "property": "spin–orbit splittings at the band edges", "method": {"name": "r²SCAN with spin–orbit coupling", "program": "dft", "known_error": "In our tests on 11 semiconductors with no atom heavier than tellurium, r²SCAN's split-off energies were typically 5% under the measured ones (in Carrier and Wei, arXiv:cond-mat/0403409), while its gaps are usually too narrow, and its spin splittings have had only one test against measurement (Sakano et al., arXiv:1205.3005)."}, "notes": ["The bands, and so the gap, were made self-consistent with spin–orbit coupling, with no atom moved.", "Coordinates of k are in the reciprocal axes of the conventional cell.", "The remaining notes are on the crystal's structure and ground state.", "Without spin–orbit coupling, the gap in r²SCAN of a compound of Pb, Bi or Po can be far wider than the real one, as it is in PbTe and Bi₂Te₃."], "structure": {"cell": {"a": 5.971, "c": 11.973}, "sites": [["Ti", "8c", 0, 0, 0.2436], ["Ni", "8d", 0.2489, 0.25, 0.125], ["In", "4a", 0, 0, 0], ["Bi", "4b", 0, 0, 0.5]], "relaxed_in": "r²SCAN", "starting_structure": "a calculated one from the Open Quantum Materials Database"}, "values": {"r²SCAN_gap_without_the_coupling_eV": 0.47, "r²SCAN_gap_with_the_coupling_eV": 0.46, "valence_top_at": "Γ", "conduction_bottom_at": "near k = (0.02, 0, 0.02)", "valence_spin_splitting_meV": 0, "valence_spin_splitting_coefficient_α_eV_Å": "under 0.05", "conduction_spin_splitting_meV": 13, "conduction_spin_splitting_coefficient_α_eV_Å": 0.29}, "ground_state": {"method": "r²SCAN", "program": "dft", "energy_above_hull_meV_per_atom": 0, "magnetic_order": "none"}, "notes_on_the_results": {"notes": ["Without the coupling, the valence edge at Γ has three levels within 13 meV. With it, the second pair of levels there lies 9.2 meV lower than the first, and the third 38 meV lower. The closest fit to one threefold level has a split-off energy of 31 meV. That doesn't count as a value, since unrelated levels can fit so small an energy by chance.", "Without the coupling, the conduction edge isn't a threefold level that lies clear of the other bands, so it gets no split-off energy.", "Spins at the valence edge: the band's two branches lie within 1 meV of each other. Near Γ they have no splitting that is linear in k, or one with a coefficient under 0.05 eV Å. The fit gives about 0.009, which is too small to be resolved here.", "Spins at the conduction edge: the band's two branches lie 13 meV apart. The edge lies 0.024 Å⁻¹ from Γ, where time reversal makes them meet, and 3.3 meV lower than the band there. Near Γ they part by 2αk, with a linear coefficient α of 0.29 eV Å across [0 0 1] and next to nothing along it. The spins turn the opposite way to k as k goes round the point, in Dresselhaus's pattern. Their component along any one axis makes up at most 50% of their squared length, with each direction of k weighted by its splitting squared. Rashba's pattern makes up 0% of the spins' squared length, with the same weights."]}, "run_times": {"this_property": ["r²SCAN+SOC single point with band energies (12 atoms, 75 k-points, with a search for the band edges over many further k-points): 86 s on 16 vCPUs (Intel Xeon)."]}}